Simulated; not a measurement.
{"formula": "Cu3POSe3", "space_group": "Cm", "property": "point defect", "of": {"defect": "interstitial H"}, "method": {"name": "DD-RSH-CAM supercell at one k-point, with the atoms held where r²SCAN left them after a search in PBEsol, and corrected for its size", "program": "VASP 6.6.1, with our DFT code for the band gap and the permittivities, our DFT code for the step to the valence-band top, and pydefect 0.10.1 for the correction", "known_error": "Hydrogen's levels were 0.13 eV from measured ones on average in eight semiconductors. Any check of this hybrid's levels against measurement, here or in the notes, used r²SCAN's step from the supercell's highest filled level to the valence-band top. None was repeated with the hybrid's own step, which is used here. That step is calculated in our DFT code, and is taken to be the same in VASP."}, "notes": ["Charges from +1 to −1 were calculated, in a supercell of 48 atoms whose images lie 9.9 Å apart. There, at one mean-value k-point, away from Γ, VASP relaxed twelve defect structures with PBEsol, and then, with r²SCAN, the best at each charge that the defect held. A relaxation stops, often at its first step in the second functional, once it is predicted to gain under 4 meV more in the first or 8 meV in the second, and that gain is counted. One that runs out of steps may have up to 50 meV left. The size correction (after Kumagai and Oba) uses a static permittivity of 9.6 to 15.2 by axis.", "Only its likeliest places were calculated, so a lower one may have been missed. Only the nearest neighbours are listed, so longer bonds may be left out.", "The remaining notes are on the crystal's structure and ground state.", "r²SCAN binds monovalent Cu in oxides too weakly against divalent Cu and the metal, by about 0.1 eV for each Cu atom in our test against measurement. So it makes Cu₂O unstable against CuO and Cu, though the real one is stable.", "r²SCAN puts Cu's and Ag's filled d levels too high, so such a compound's gap is typically 0.6 to 1.1 eV too narrow, and can close."], "structure": {"cell": {"a": 8.215, "b": 7.454, "c": 6.353, "beta": 129.07}, "sites": [["Cu", "2a", 0, 0, 0], ["Cu", "4b", 0.1694, 0.282, 0.5932], ["P", "2a", 0.6441, 0, 0.1264], ["O", "2a", 0.5835, 0, 0.31], ["Se", "2a", 0.9981, 0, 0.364], ["Se", "4b", 0.0346, 0.264, 0.8372]], "relaxed_in": "r²SCAN", "starting_structure": "a calculated one from the Open Quantum Materials Database"}, "values": {"host_band_gap_eV": 1.72, "stable_charges": [1, -1], "transition_levels": [{"charges": "+1/-1", "above_valence_band_eV": 1.14, "below_conduction_band_eV": 0.58}]}, "ground_state": {"method": "r²SCAN", "program": "our DFT code", "energy_above_hull_meV_per_atom": 122, "magnetic_order": "none"}, "notes_on_the_results": {"notes": ["VASP then ran DD-RSH-CAM on three of the defect's structures and on the perfect cell, with the atoms held. Those are the states that were stable in r²SCAN or might become so, and the hybrid hasn't tested any other charge. The valence-band top is the perfect cell's highest level, moved by DD-RSH-CAM's own step from its k-point to the true top, and the gap of 1.7 eV is DD-RSH-CAM's by our DFT code. The step from the perfect cell's highest filled level to the valence-band top is 0.47 eV, by two DD-RSH-CAM runs in our DFT code on r²SCAN's structures: the perfect supercell at its one k-point, and the crystal's own cell on a k-mesh. Having only one k-point shifts that level, usually downwards through the exact exchange, and counting the step from it cancels that error. DD-RSH-CAM's share of exact exchange falls from 100% at short range to 11% at long range, which is the inverse of the crystal's electronic permittivity, and is half way between at 0.4 Å. In our tests DD-RSH-CAM gives Cu₂O its measured gap, but makes those of CuCl, CuBr and CuI 0.5 to 0.8 eV too wide.", "As the Fermi level rises through the gap, the defect's charge goes from +1 to −1. (+1/−1) lies 1.14 eV above the valence-band top and 0.58 eV below the conduction-band bottom. It takes more than one electron at once (negative U), and there the charge 0 lies 0.56 eV higher by a hydrogen-like estimate.", "Counting from the valence-band top, the study from r²SCAN's energies, in HSE06's gap of 1.3 eV, has (+1/−1) at 0.59 eV. That puts (+1/−1) 0.68 eV below HSE06's conduction-band bottom.", "At a charge of +1, it has 1 O at 0.98 Å. At a charge of −1, it has 1 P at 1.44 Å."]}, "run_times": {"this_property": ["Our DFT code, r²SCAN DFPT permittivity and Born charges with their ground state (8 atoms, 252 k-points, further k-points of its own for the field's response): 2.2 min on 16 vCPUs (AMD EPYC).", "Our DFT code, RPA@r²SCAN dielectric matrix at one q-point with its ground state (8 atoms, 4 k-points, 630 empty bands, 150 eV screening cutoff): 24 s on 16 vCPUs (AMD EPYC).", "Our DFT code, DD-RSH-CAM single point (8 atoms, 5×5×5 k-mesh): 95 s on 16 vCPUs (AMD EPYC).", "Our DFT code, DD-RSH-CAM's screened stand-in single point with band energies (8 atoms, 5×5×5 k-mesh, bands at 2 k-points): 2.1 min on 16 vCPUs (AMD EPYC).", "Our DFT code, r²SCAN single point (8 atoms, 60 k-points): 7 s on 4 vCPUs (Intel Xeon 6975P-C).", "Our DFT code, HSE06 single point with band energies (8 atoms, 5×5×5 k-mesh, bands at 2 k-points): 2.2 min on 16 vCPUs (AMD EPYC).", "Our DFT code, r²SCAN single point with band energies (8 atoms, 128 k-points, bands at 4 k-points): 18 s on 4 vCPUs (Intel Xeon 6975P-C).", "Our DFT code, r²SCAN DFPT Γ-point phonons, permittivity and Born charges with their ground state (8 atoms, 252 k-points, further k-points of its own for the field's response): 2.5 min on 16 vCPUs (AMD EPYC).", "pydefect, finite-size charge corrections, 14 runs: 2 to 3 s each on 4 vCPUs (AMD EPYC), summing to 38 s.", "Our DFT code, DD-RSH-CAM single point of the perfect supercell for the step to the valence-band top (48 atoms, 1 k-point): 27 s on 16 vCPUs (Intel Xeon).", "Our DFT code, DD-RSH-CAM single point with band edges for the step to the valence-band top (8 atoms, 150 k-points): 52 s on 16 vCPUs (Intel Xeon).", "Its runs, timed or not, include those on the perfect crystal, and the semilocal search for the defect's structures."]}}